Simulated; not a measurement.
{"formula": "MgNiGa2", "space_group": "Cmcm", "property": "Bader charges", "method": {"name": "r²SCAN, with Bader's analysis of the density", "program": "our DFT code", "known_error": "In our tests on over 100 crystals, our DFT code's and VASP's mean charges of an element differed by 0.01 e in the median, and by about 0.3 e at most, in perchlorates, where our DFT code's match a calculation with all the electrons."}, "notes": ["A Bader charge is not an oxidation state: in a salt it's usually smaller, and in an alloy it also counts how the atoms share the space.", "Our own script averages the atoms' charges, and gives any maximum of the density on a bond between two like atoms of a non-metal or metalloid to those atoms.", "Electrons between the atoms, as in an electride, count as an atom's unless the density has a maximum there."], "structure": {"cell": {"a": 3.886, "b": 9.1, "c": 6.897}, "sites": [["Mg", "4c", 0, 0.0661, 0.25], ["Ni", "4c", 0, 0.7818, 0.25], ["Ga", "8f", 0, 0.3545, 0.0544]], "relaxed_in": "r²SCAN", "starting_structure": "a calculated one from the Alexandria database"}, "values": {"mean_charges_e": {"Mg": 1.6, "Ni": -1.09, "Ga": -0.26}, "mean_basin_volumes_Å3": {"Mg": 6.2, "Ni": 17.7, "Ga": 18.5}}, "ground_state": {"method": "r²SCAN", "program": "our DFT code", "energy_above_hull_meV_per_atom": 0, "magnetic_order": "none"}, "run_times": {"this_property": ["Our DFT code, r²SCAN single point with Bader charges (8 atoms, 800 k-points): 33 s on 4 vCPUs (AMD EPYC)."]}}